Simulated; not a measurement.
{"formula": "Ca3Ni6Zn2", "space_group": "Im-3m", "property": "optical response and colour of a metal", "method": {"name": "r²SCAN", "program": "dft", "known_error": "In our tests on 21 metals, its reflectance near 633 nm missed the measured one by 4 percentage points in the median, but by 19 to 28 in copper, TiN and AuAl₂, and in an earlier test by 38 in VN."}, "notes": ["The spectrum is that of independent particles, without local fields or spin–orbit coupling. The free electrons' damping isn't calculated, but taken as 0.1 eV. The transitions between bands are smeared by 0.1 eV, and their lifetimes, which would smooth peaks and dips, are left out.", "A reflectance is a flat surface's at normal incidence, and the colour is that of its mirror reflection in daylight. They and ε are means over polarisations. The film is free-standing and has that mean ε, and the sunlight is AM1.5G. The sphere is far smaller than the wavelength, and a value for a range is a mean over photon energy. The dip is the lowest clear local minimum from 390 to 750 nm, and its place is only rough.", "The lowest plasmon is taken as the first energy at which ε₁ rises through zero with an ε₂ under 2, or under 5 if that zero is sharp. The strongest peak of energy loss can lie far higher. Over 8 eV ε₁ often grazes zero, so the plasmon can be many eV wide, and another zero could have counted. Its energy hasn't been tested against measurement."], "structure": {"cell": {"a": 8.847}, "sites": [["Ca", "12e", 0.2914, 0, 0], ["Ni", "24h", 0, 0.3359, 0.3359], ["Zn", "8c", 0.25, 0.25, 0.25]], "relaxed_in": "r²SCAN", "starting_structure": "a calculated one from the Alexandria database"}, "values": {"unscreened_plasma_energy_of_free_electrons_eV": 2.16, "lowest_plasmon_eV": 12.45, "interband_onset_eV": null, "reflectance_percent": {"450 nm": 58, "550 nm": 59, "633 nm": 56, "650 nm": 57}, "permittivity_at_633_nm": {"ε1": -2.1, "ε2": 21}, "dip_in_reflectance": {"wavelength_nm": 470, "reflectance_percent": 56}, "interband_ε2": {"0.5 eV": 58, "0.75 eV": 54, "1 eV": 41, "1.25 eV": 27, "1.5 eV": 24, "2 eV": 21, "3 eV": 10, "5 eV": 3.9}, "plasmonic_quality_−ε1/ε2_at_633_nm": 0.1, "colour_CIELAB": {"L*": 81, "a*": -2, "b*": 1, "C*": 2}, "sunlight_absorbed_by_an_opaque_piece_percent": 41, "daylight_through_a_10_nm_film_percent": 22, "absorption_of_a_small_sphere_in_water_um2_per_um3": {"400 to 700 nm": 17, "700 to 1350 nm": 5.2}, "mean_interband_ε2_from_800_to_2500_nm": 40}, "ground_state": {"method": "r²SCAN", "program": "dft", "energy_above_hull_meV_per_atom": 30, "magnetic_order": "none"}, "notes_on_the_results": {"notes": ["The mean ε₁ first rises through zero at 0.40 eV, but with an ε₂ of 70 that is too damped to count as a plasmon. The lowest zero that is sharp, or has little loss, is the plasmon at 12.45 eV.", "The mean ε₂ of the transitions between bands is already over 1 at 0.3 eV, the lowest energy that is looked at, so no onset is given. A clear window, in which it stays under 1 just above the plasmon, is looked for only where the plasmon lies under 5 eV.", "The absorption of a small sphere of it in water has no strong, clear peak between 0.5 and 5 eV, but rises to 118 μm² per μm³ by 5 eV. The sphere's plasmon needs ε₁ near −3.5 and a small ε₂."]}, "run_times": {"this_property": ["r²SCAN single point with independent-particle optics (22 atoms, 6×6×6 k-mesh, 359 bands, k·p interpolation between the k-points): 2.7 min on 4 vCPUs (Intel Xeon)."]}}